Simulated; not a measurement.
{"formula": "KMo2O6F", "space_group": "C2/c", "property": "band gap", "method": {"name": "HSE06, without phonons or spin–orbit coupling, but for the values that name the coupling", "program": "dft"}, "notes": ["HSE06's band edges were sought on its k-mesh, at points where the ground state's bands lie at or near their edges, and where its own levels pointed to a narrower gap. So a place that symmetry doesn't fix is usually taken from those bands, and is only rough.", "Coordinates of k are in the reciprocal axes of the conventional cell."], "values": {"band_gap_eV": 4.21, "gap_type": "indirect", "valence_top_at": "Γ", "conduction_bottom_at": "near k = (0.5, 0, 0.14)", "least_direct_gap_eV": 4.25, "least_direct_gap_at": "near k = (0.12, 0, −0.12)", "band_gap_with_spin_orbit_eV": 4.21}, "structure": {"cell": {"a": 10.885, "b": 9.826, "c": 5.759, "beta": 116.8}, "sites": [["K", "4e", 0, 0.2105, 0.25], ["Mo", "8f", 0.2116, 0.3941, 0.8726], ["O", "8f", 0.1307, 0.0338, 0.9913], ["O", "8f", 0.1398, 0.4762, 0.5558], ["O", "8f", 0.2495, 0.2736, 0.2096], ["F", "4e", 0, 0.6805, 0.25]], "relaxed_in": "r²SCAN", "starting_structure": "a calculated one from the Alexandria database"}, "ground_state": {"method": "r²SCAN", "program": "dft", "energy_above_hull_meV_per_atom": 19, "band_gap_eV": 3.2, "magnetic_order": "none"}, "notes_on_the_results": {"notes": ["Spin–orbit coupling doesn't change the gap in r²SCAN on this structure, and so is taken not to change HSE06's."], "on_the_method": {"known_error": "In our tests on 35 oxides of early transition metals to which it gave over 4 eV, HSE06's gap was always wider than the measured one, mostly an edge of absorption, by 1.0 eV on average."}}, "run_times": {"this_property": ["HSE06 single point with band energies (20 atoms, 24 k-points, bands at 7 k-points): 32 s on 16 vCPUs (Intel Xeon).", "r²SCAN+SOC single point with band energies (20 atoms, 36 k-points, with a search for the band edges over many further k-points): 9 s on 16 vCPUs (AMD EPYC).", "Together these used 11 vCPU-minutes.", "Of these, the runs added for a study of the band edges with spin–orbit coupling (methods run: r²SCAN+SOC) used 2.4 vCPU-minutes.", "A calculation may also rest on runs that weren't added for it."]}}